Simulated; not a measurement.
{"formula": "BiCuPtS3", "space_group": "P2_12_12_1", "property": "point defect", "of": {"defect": "Pb on Bi's site"}, "method": {"name": "r²SCAN supercell at one k-point, searched from several starting structures in PBEsol, corrected for its size, and set against HSE06's band edges", "program": "VASP 6.6.1, with our DFT code for the band edges and the permittivity, and pydefect 0.10.1 for the correction", "known_error": "Twenty-four acceptors' levels were 0.26 eV from measured ones on average, and mostly too deep; formation energies were 0.5 eV off for Schottky and Frenkel pairs, nearly all in halides, and a like calculation of neutral oxygen vacancies was 0.8 eV off."}, "notes": ["Charges from +1 to −1 were calculated, in a supercell of 96 atoms whose images lie 12.6 Å apart. There, at one mean-value k-point, away from Γ, VASP relaxed eight defect structures with PBEsol, and then, with r²SCAN, the best at each charge that the defect held. A relaxation stops, often at its first step in the second functional, once it is predicted to gain under 4 meV more in the first or 8 meV in the second, and that gain is counted. One that runs out of steps may have up to 50 meV left. The size correction (after Kumagai and Oba) uses a static permittivity of 26 to 30 by axis.", "Only the nearest neighbours are listed, so longer bonds may be left out.", "The remaining notes are on the crystal's structure and ground state.", "The ground state's band edges weren't searched for again with spin–orbit coupling, so its gap with that may be too wide. The ground state's two gaps alone don't show whether spin–orbit coupling has inverted the bands.", "r²SCAN puts Cu's and Ag's filled d levels too high, so such a compound's gap is typically 0.6 to 1.1 eV too narrow, and can close.", "With spin–orbit coupling a gap in r²SCAN is usually too narrow, unless the bands are inverted, so it needn't be nearer the real one than the gap without."], "structure": {"cell": {"a": 4.951, "b": 7.755, "c": 12.642}, "sites": [["Bi", "4a", 0.0901, 0.1191, 0.1307], ["Cu", "4a", 0.0226, 0.119, 0.4389], ["Pt", "4a", 0.0049, 0.6324, 0.7496], ["S", "4a", 0.2342, 0.6357, 0.9127], ["S", "4a", 0.2392, 0.1266, 0.9109], ["S", "4a", 0.2379, 0.3809, 0.704]], "relaxed_in": "r²SCAN", "starting_structure": "a calculated one from the Materials Project"}, "values": {"host_band_gap_eV": 1.28, "stable_charges": [0, -1], "transition_levels": [{"charges": "0/-1", "above_valence_band_eV": 0.01, "below_conduction_band_eV": 1.26, "kind": "shallow acceptor"}], "formation_energy_with_fermi_level_at_valence_band_top_eV": {"0": 0.71, "-1": 0.72}, "formation_energy_with_fermi_level_in_mid_gap_eV": 0.08, "growth_for_these_energies": {"favours_the_defect": "most", "chemical_potentials_from_elements_at_0_K_eV": {"Pb": -1.0, "Bi": -0.81}, "in_equilibrium_with": ["solid PtS from the Materials Project", "solid CuS from the Materials Project", "solid PbS from the Materials Project"]}}, "ground_state": {"method": "r²SCAN", "program": "our DFT code", "energy_above_hull_meV_per_atom": 0, "magnetic_order": "none"}, "notes_on_the_results": {"notes": ["Aligned by the mean electrostatic potential, HSE06's valence-band top lies 0.56 eV below r²SCAN's, and its conduction-band bottom 0.04 eV above r²SCAN's, whose gap is 0.67 eV with the supercell's settings. These values leave out spin–orbit coupling, which narrows the ground state's gap by 0.21 eV. Unless it is said below, a deep level stays put while those edges move, so its depth changes by that edge's shift.", "The level (0/−1) is shallow: no deeper state of its hole was found by a search that began in PBEsol, and a hydrogen-like model with a calculated band mass of 0.7 free-electron masses binds it by roughly 0.012 eV.", "At a charge of −1, it has 4 S at 2.78 to 2.95 Å and 2 Pt at 3.16 Å, where Bi had 4 S at 2.68 to 2.88 Å and 2 Pt at 3.16 to 3.21 Å.", "Spin–orbit coupling is left out, and could move a level in the 6p shell of Pb by half an eV or more, though hardly one in its 6s shell. This method can miss carriers that trap themselves on low-spin Co in its oxides, so it may miss one on Pt here, and a shallow level may in truth be deep.", "With the Fermi level less than 0.56 eV below the conduction-band bottom its energy is below zero, so it would form until it had pushed the Fermi level back."]}, "run_times": {"this_property": ["Our DFT code, r²SCAN single point (24 atoms, 24 k-points): 28 s on 4 vCPUs (AMD EPYC).", "Our DFT code, HSE06 single point with band energies (24 atoms, 54 k-points, bands at 7 k-points): 7.6 min on 32 vCPUs (AMD EPYC).", "Our DFT code, r²SCAN single point with band energies (24 atoms, 48 k-points, bands at 4 k-points): 53 s on 4 vCPUs (AMD EPYC).", "Our DFT code, r²SCAN DFPT Γ-point phonons, permittivity and Born charges with their ground state (24 atoms, 96 k-points, 288-point k-mesh for the density and further k-points of its own for the field's response): 14 min on 16 vCPUs (AMD EPYC).", "pydefect, finite-size charge corrections, 7 runs: 2 to 3 s each on 4 vCPUs (AMD EPYC), summing to 18 s.", "Its runs, timed or not, include those on the perfect crystal, and any on an element, but not those behind its hull of competing phases."]}}